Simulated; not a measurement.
{"material": "amorphous Zr₃₃Si₃₁Ti₁₉Hf₁₇ oxide", "nominal_atomic_percent": {"Hf": 5.67, "O": 66.67, "Si": 10.33, "Ti": 6.33, "Zr": 11.0}, "how_its_cells_were_made": "The learned potential PET-MAD-S 1.6 cooled 6 melts of about 100 atoms (starting temperature 3800 to 4300 K) at 84 to 95 K/ps, with its pressure corrected to DFT's, to 45% of their starting temperature, and then to 300 K in a few ps. VASP, in r²SCAN+rVV10 without spin, then relaxed each glass's atoms and volume at 0 K. Springs kept the hot anions from pairing. So fast a quench leaves more disorder than a real glass has, and the composition may really crystallise or unmix.", "cell": "Number 2 of 6. One cell's values scatter about the glass's.", "atoms_in_the_cell": {"Hf": 5, "O": 68, "Si": 11, "Ti": 7, "Zr": 11}, "structure": {"method": "A learned potential's quench, last relaxed in r²SCAN+rVV10 by our DFT code.", "cubic_cell_side_angstrom": 10.749, "positions_angstrom": {"Hf": [[6.63, 5.43, 3.18], [8.42, 4.07, 5.66], [9.96, 6.77, 3.77], [9.44, 9.01, 1.72], [6.08, 6.14, 6.54]], "O": [[3.32, 6.91, 1.92], [10.61, 1.7, 2.58], [6.42, 2.24, 8.76], [8.1, 2.4, 3.86], [7.67, 0.09, 8.11], [1.47, 2.94, 7.34], [1.46, 6.07, 0.72], [4.14, 5.36, 6.08], [8.41, 5.49, 4.1], [7.53, 9.02, 5.98], [5.19, 2.13, 3.9], [0.73, 1.98, 10.19], [6.97, 3.89, 1.92], [10.7, 10.42, 8.73], [3.11, 7.76, 6.62], [5.2, 0.3, 2.25], [5.73, 7.77, 7.64], [5.44, 0.05, 6.39], [0.75, 9.89, 6.19], [4.15, 2.79, 6.3], [3.36, 1.82, 8.55], [8.59, 7.99, 8.32], [0.45, 8.06, 2.33], [2.4, 3.79, 4.39], [6.82, 10.57, 4.12], [10.39, 6.83, 5.65], [10.15, 3.55, 4.69], [9.98, 7.81, 10.64], [7.18, 4.29, 10.12], [5.95, 7.09, 2.08], [0.35, 5.38, 2.86], [8.63, 9.8, 10.55], [3.0, 9.6, 1.48], [2.28, 1.45, 1.69], [5.37, 9.16, 0.49], [10.1, 4.29, 7.01], [2.59, 7.88, 10.2], [7.93, 2.38, 6.6], [0.6, 7.94, 7.99], [4.97, 6.73, 10.35], [9.28, 0.14, 4.99], [4.13, 0.76, 10.71], [7.37, 7.6, 10.62], [2.04, 4.08, 9.5], [8.86, 8.63, 3.74], [3.03, 4.02, 1.18], [2.71, 6.65, 4.32], [0.24, 10.41, 1.11], [4.49, 3.76, 9.84], [1.37, 10.54, 3.62], [8.48, 10.71, 2.24], [4.56, 5.01, 3.31], [7.92, 1.91, 0.61], [9.43, 4.05, 0.68], [4.24, 9.05, 3.87], [4.87, 9.91, 8.54], [5.71, 4.61, 7.87], [3.4, 5.98, 8.51], [3.03, 0.32, 5.66], [8.88, 6.85, 1.94], [0.74, 1.64, 5.27], [2.46, 9.86, 8.13], [9.15, 2.15, 8.89], [8.0, 5.75, 6.79], [10.31, 5.44, 9.34], [5.84, 6.93, 4.63], [1.72, 5.3, 6.52], [6.36, 4.37, 5.05]], "Si": [[2.81, 6.34, 5.92], [8.63, 8.31, 9.87], [5.9, 7.64, 0.53], [1.04, 0.62, 2.23], [7.91, 3.53, 0.63], [8.15, 9.78, 4.69], [7.78, 1.71, 8.03], [0.87, 9.49, 7.76], [5.99, 3.74, 9.18], [4.39, 10.35, 1.02], [1.46, 0.19, 5.2]], "Ti": [[4.56, 3.61, 4.76], [3.82, 0.4, 7.59], [2.03, 8.09, 1.19], [6.5, 9.6, 7.39], [9.78, 1.72, 4.16], [4.41, 7.36, 3.52], [0.96, 3.61, 5.71]], "Zr": [[7.08, 1.32, 2.48], [3.22, 5.64, 10.5], [3.37, 3.99, 7.78], [2.36, 5.06, 2.77], [9.92, 6.55, 7.54], [4.81, 0.17, 4.42], [0.12, 3.55, 8.82], [9.91, 0.68, 10.2], [2.81, 2.31, 10.68], [10.23, 5.88, 0.73], [3.74, 8.07, 8.5]]}}, "density": {"method": "The volume that VASP's r²SCAN+rVV10 gave after the learned potential's quench.", "known_error": "It was 4% from the measured density (root mean square) in 45 oxide glasses and dense films.", "g_per_cm3": 4.85}, "thermal_conductivity": {"method": "Calculated by the harmonic theory of Allen and Feldman, in r²SCAN+rVV10 without spin, by our plane-wave PAW DFT code. That relaxed the cell's atoms again at its volume, to 0.003 eV/Å, and found its force constants by perturbation theory, at 500 eV and Γ. They were interpolated to 4×4×4 wavevectors, with the long-ranged forces of the Born charges. A mode's diffusivity sums its couplings to the others by the heat flux, and we gave that sum's delta function a Gaussian's standard deviation of 1.2 meV, which is four spacings of the lower half of the modes. The modes have Bose–Einstein statistics, and the structure is frozen at every temperature. Anharmonicity, the long free paths of sound waves, any electrons' heat and a film's interfaces are left out.", "known_error": "It usually reads low, and it failed its check on films. For about 55 bulk oxide glasses at room temperature, it gave a median 0.8 of the measured value, and 0.65 to 1.1 for eight in ten. About a quarter of those were measured as diffusivities, which we multiplied by our own heat capacities. For 19 oxide and nitride films the median was 0.8 too, but that range was 0.5 to 1.6, and it predicted the changes between one laboratory's films no better than assuming none. In–Zn and In–Ga–Zn oxides read 0.45 to 0.75, and no oxide of Hf or Zr could be checked. Other temperatures are nearly unchecked, and the cold values can be much lower still, as Si₃N₄'s was at 100 K.", "at_300_k_w_per_m_k": 0.897, "along_x_y_and_z_at_300_k_w_per_m_k": [0.877, 0.847, 0.966], "by_temperature_w_per_m_k": {"100 K": 0.414, "150 K": 0.596, "200 K": 0.73, "250 K": 0.826, "300 K": 0.897, "400 K": 0.988, "500 K": 1.04, "600 K": 1.07}}, "dielectric_response": {"method": "Perturbation theory in r²SCAN+rVV10 by our DFT code, on a shifted 2×2×2 mesh, with the ions' part from the harmonic modes at Γ. One soft mode can dominate that part in a cell.", "known_error": "These weren't themselves checked against measurements. In 356 oxide cells both constants were a median 2% above those of a method in VASP, whose static constant erred by about 25% against measured oxides. That one was 1.6 to 1.8 times too high for five of nine films with much La or Zr, and only 0.4 to 0.6 of the four highest measured constants, those of Nb₂O₅, SrTa₂O₆, LaLuO₃ and a bismuth borate.", "electronic_dielectric_constant": 4.0, "static_dielectric_constant": 15.2, "mean_born_charges_e": {"Hf": 5.02, "O": -2.26, "Si": 3.68, "Ti": 4.59, "Zr": 5.12}}, "run_times": ["r²SCAN+rVV10 relaxation, perturbation theory with a field and Allen–Feldman sums in our DFT code (102 atoms): 569 s on 16 vCPUs (AMD EPYC)."]}